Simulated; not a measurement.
{"reaction": "AlMe2Cl + HF → AlMe2F + HCl", "what": "Exchange of Cl in chlorodimethylaluminium (DMAC) with HF, in the gas", "ligands": {"Me": "methyl"}, "about": "Each species is calculated as one uncharged molecule in vacuum, in its lowest form found, whatever its form in a real solid, liquid or vapour. Molecules are chosen to fill series, and some have never been made.", "series": ["Exchange of Cl in MMe2Cl with HF, in the gas", "Exchange of X in AlMe2X with HF, in the gas", "Exchange of Cl in AlClZ2 with HF, in the gas", "Exchange of Cl in AlMe2Cl with a co-reactant, in the gas"], "method": {"program": "The DFT code, in Gaussian basis sets, with all electrons and scalar relativity (X2C).", "structures": "Shapes, conformers and spins were searched with the learned potential OrbMol-v2. The lowest few of each spin were then relaxed in PBE0-D3(BJ), which also gave the harmonic vibrations. That used x2c-TZVPPall on C and H, and the energies' basis on other atoms.", "energies": "Single points on those structures, each with a search for lower electronic states, in x2c-TZVPPall (quadruple zeta from K on) with added diffuse functions, and with no counterpoise correction. Open shells are unrestricted, and so is a singlet where that lowers it. Each species has the spin that is lowest in ωB97M-V, which is the main method. ωB97M(2) is a double hybrid.", "CCSD(T)": "On restricted Hartree–Fock orbitals, in x2c-TZVPPall, plus MP2's change on going to x2c-QZVPPall with added diffuse functions. Hf to Hg instead have cc-pwCVTZ-PP and cc-pwCVQZ-PP, with core potentials. The valence is correlated, with any shells just under it, and the rest is frozen. It isn't extrapolated to a complete basis.", "thermal_terms": "An ideal gas at 1 bar, of rigid rotors with PBE0-D3(BJ)'s unscaled harmonic vibrations. The entropy of modes under about 100 cm⁻¹ is damped by Grimme's formula. Only one conformer counts, so entropies and free energies of floppy molecules are rough. All the methods share these terms, and the spin–orbit shift.", "charges_and_bond_orders": "Intrinsic charges and spin populations come from the DFT code's own form of intrinsic atomic orbitals, and bond orders are Wiberg–Mayer indices in similar orbitals.", "spin_orbit_coupling": "Only degenerate radicals' first-order lowering is counted, from their PBE0 orbitals, or for a free atom from the DFT code's built-in PBE atom."}, "check_against_measurements": "On 30 measured exchange enthalpies (nearly all the mean, per ligand, of replacing all of a centre's halides, methyls or hydrides with HF or water), ωB97M-V is off by a mean of 5 kJ/mol (11%), and passes the marks that were set beforehand. Its changes between like molecules are 19% off, and 58 of the 58 clear ones have the right sign. The other methods' mean errors are PBE0-D3(BJ) 15% on 32, r²SCAN-D4 10% on 32, ωB97M(2) 9.7%, CCSD(T) 7.6%. Cases that the two ωB97M functionals were probably fitted to don't count for those.", "check_of_the_search": "Of 139 random reactions that were searched again, with 2.5 times the effort and other random starts, 0 of 263 species and 2 of 32 saddles came out over 4 kJ/mol lower. The largest fall in a barrier was 41 kJ/mol (13%). The reaction enthalpies moved by a mean of 0.1 kJ/mol (0.04%). That leaves out 1 whose repeat hadn't ended.", "products_less_reactants": {"enthalpy_at_298_K_kJ_per_mol": {"ωB97M-V": -22.7, "PBE0-D3(BJ)": -16.4, "r²SCAN-D4": -23.4, "ωB97M(2)": -22.8, "CCSD(T)": -24.4}, "agreement": "The 5 values agree on its sign. They span 8 kJ/mol, or 35% of ωB97M-V's.", "its_parts_kJ_per_mol": {"ωB97M-V electronic energy": -17.4, "spin–orbit shift": 0.0, "PBE0-D3(BJ) zero-point energy": -4.8, "heating to 298 K": -0.6}, "PBE0-D3(BJ)_entropy_at_298_K_J_per_mol_K": 8, "ωB97M-V_Gibbs_energy_at_1_bar_kJ_per_mol": {"298 K": -25, "500 K": -27, "700 K": -29}, "D3(BJ)_dispersion's_part_of_PBE0's_value_kJ_per_mol": 3.0}, "barrier": {"path": "One step, in the reactant's spin, in which one molecule of the co-reactant binds to the centre, and passes a hydrogen to the leaving ligand's donor atom. No other mechanism was searched, and one may be faster. Any complex of the two reactants isn't calculated here. Where a Lewis acid meets a base such as NH3 or H2O, the barrier from their complex can be higher by 100 kJ/mol or more.", "search": "It's the lowest found in 16 tries with the learned potential OrbMol-v2, refined in PBE0-D3(BJ). It was followed downhill to both sides in PBE0-D3(BJ) too.", "check_against_measurements": "This kind of step is unchecked, as the check had no such case. A check on 9 measured activation energies (of β-hydride elimination from alkyls of B, Al and Ga, and of the decay of SiH4, Si2H6 and GeH4) missed its marks, as only 5 gave a saddle in PBE0. With ωB97M-V added for such saddles, 9 of the same cases give one, and ωB97M-V is off by a mean of 10 kJ/mol (6.3%), and most on Si2H6, whose saddle lies under its products. Its changes between like molecules are 83% off, and too few are clear for a verdict.", "notes": ["The saddle lies below the separate reactants, which first bind to each other.", "In enthalpy the saddle lies below the separate products, so parting those takes more than this barrier."], "from_the_separate_reactants_to_the_saddle_without_tunnelling": {"enthalpy_at_298_K_kJ_per_mol": {"ωB97M-V": -38.4, "PBE0-D3(BJ)": -42.2, "r²SCAN-D4": -53.9, "ωB97M(2)": -34.0, "CCSD(T)": -33.4}, "agreement": "The 5 values agree on its sign. They span 20 kJ/mol, or 53% of ωB97M-V's.", "its_parts_kJ_per_mol": {"ωB97M-V electronic energy": -30.0, "spin–orbit shift": 0.0, "PBE0-D3(BJ) zero-point energy": -2.5, "heating to 298 K": -5.9}, "PBE0-D3(BJ)_entropy_at_298_K_J_per_mol_K": -148, "ωB97M-V_Gibbs_energy_at_1_bar_kJ_per_mol": {"298 K": 6, "500 K": 36, "700 K": 66}, "D3(BJ)_dispersion's_part_of_PBE0's_value_kJ_per_mol": -4.6}, "saddle_in_PBE0-D3(BJ)": {"imaginary_wavenumber_cm⁻¹": 443, "breaking": [{"bond": "F–H", "length_Å": 1.271, "order": 0.27}, {"bond": "Al–Cl", "length_Å": 2.431, "order": 0.43}], "forming": [{"bond": "Cl–H", "length_Å": 1.464, "order": 0.58}, {"bond": "Al–F", "length_Å": 1.802, "order": 0.41}], "moving_hydrogen's_intrinsic_charge_e": 0.33, "centre's_intrinsic_charge_e": 1.24, "atoms_Å": "Al 0.000 0.000 0.000; C -1.771 0.055 -0.785; H -2.294 -0.898 -0.682; H -1.725 0.295 -1.851; H -2.388 0.824 -0.311; C 1.359 1.382 -0.008; H 1.020 2.270 0.533; H 1.594 1.700 -1.027; H 2.287 1.046 0.457; Cl 1.045 -2.109 -0.609; F 0.039 -0.978 1.513; H 0.591 -1.838 0.757"}}, "rates": {"method": "Transition-state theory for this one path, with no tunnelling or recrossing, for a free precursor molecule in 100 Pa of the co-reactant. It's capped where the step or its reverse would outrun the collisions of hard spheres 5 Å across. Where the two bind by over about 90 kJ/mol, most of the precursor can be held as their complex, and reacts more slowly than this. It's the forward rate alone, in the high-pressure limit, so a small molecule at a reactor's pressure can be far slower, and a surface far faster. The rates aren't checked against measurements, and an error of 10 kJ/mol changes one 8-fold at 300 °C. The methods share their entropies, whose error can be tenfold too, and isn't in the spread.", "200 °C": {"log10_of_the_rate_per_s": {"ωB97M-V": 6.5, "PBE0-D3(BJ)": 6.9, "r²SCAN-D4": 7.0, "ωB97M(2)": 6.0, "CCSD(T)": 5.9}, "spread_across_methods_in_powers_of_ten": 1.1, "at the cap that the reactants' meeting sets": ["r²SCAN-D4"], "in_ωB97M-V": {"set_by": "the saddle", "ΔH_kJ_per_mol": -39, "log10_of_the_prefactor_of_exp(−ΔH/RT)_per_s": 2.1}}, "300 °C": {"log10_of_the_rate_per_s": {"ωB97M-V": 5.8, "PBE0-D3(BJ)": 6.1, "r²SCAN-D4": 6.9, "ωB97M(2)": 5.4, "CCSD(T)": 5.3}, "spread_across_methods_in_powers_of_ten": 1.6, "at the cap that the reactants' meeting sets": ["r²SCAN-D4"], "in_ωB97M-V": {"set_by": "the saddle", "ΔH_kJ_per_mol": -39, "log10_of_the_prefactor_of_exp(−ΔH/RT)_per_s": 2.2}}, "400 °C": {"log10_of_the_rate_per_s": {"ωB97M-V": 5.3, "PBE0-D3(BJ)": 5.6, "r²SCAN-D4": 6.5, "ωB97M(2)": 5.0, "CCSD(T)": 4.9}, "spread_across_methods_in_powers_of_ten": 1.6, "in_ωB97M-V": {"set_by": "the saddle", "ΔH_kJ_per_mol": -39, "log10_of_the_prefactor_of_exp(−ΔH/RT)_per_s": 2.3}}}, "species": [{"species": "AlMe2Cl", "name": "chlorodimethylaluminium (DMAC)", "formula": "C2H6AlCl", "spin": "singlet", "starts_relaxed": {"by the learned potential": 16, "by DFT, until clearly higher": 1}, "in_PBE0-D3(BJ)": {"bonds_to_the_centre": [{"ligand": "Me", "count": 2, "distances_Å": {"Al–C": 1.941}, "bond_order": 0.83, "relaxed_force_constant_N_per_m": 238, "ligand's_intrinsic_charge_e": -0.37}, {"ligand": "Cl", "count": 1, "distances_Å": {"Al–Cl": 2.114}, "bond_order": 0.94, "relaxed_force_constant_N_per_m": 235, "ligand's_intrinsic_charge_e": -0.39}], "angles_degrees": {"C–Al–C": [128], "C–Al–Cl": [116]}, "centre's_charge_e": {"intrinsic": 1.14, "Bader": 2.31}, "dipole_moment_D": 2.12, "highest_filled_level_eV": -7.92, "orbital_gap_eV": 7.22, "zero_point_energy_kJ_per_mol": 189.9, "entropy_at_298_K_J_per_mol_K": 350, "strongest_harmonic_infrared_bands_[cm⁻¹,km/mol]": [[454, 36], [693, 64], [722, 99], [748, 165], [1220, 48]], "atoms_Å": "Al 0.000 0.000 0.000; C -1.931 0.052 -0.186; H -2.400 -0.671 0.487; H -2.225 -0.234 -1.200; H -2.353 1.036 0.026; C 1.180 1.457 0.505; H 0.649 2.398 0.658; H 1.944 1.617 -0.261; H 1.714 1.215 1.428; Cl 0.928 -1.859 -0.391"}}, {"species": "HF", "name": "hydrogen fluoride", "formula": "HF", "smiles": "F", "spin": "singlet"}, {"species": "AlMe2F", "name": "fluorodimethylaluminium", "formula": "C2H6AlF", "spin": "singlet", "starts_relaxed": {"by the learned potential": 16, "by DFT, until clearly higher": 1}, "in_PBE0-D3(BJ)": {"bonds_to_the_centre": [{"ligand": "Me", "count": 2, "distances_Å": {"Al–C": 1.942}, "bond_order": 0.82, "relaxed_force_constant_N_per_m": 238, "ligand's_intrinsic_charge_e": -0.39}, {"ligand": "F", "count": 1, "distances_Å": {"Al–F": 1.659}, "bond_order": 0.66, "relaxed_force_constant_N_per_m": 427, "ligand's_intrinsic_charge_e": -0.61}], "angles_degrees": {"C–Al–C": [127], "C–Al–F": [116, 117]}, "centre's_charge_e": {"intrinsic": 1.38, "Bader": 2.37}, "dipole_moment_D": 1.95, "highest_filled_level_eV": -7.94, "orbital_gap_eV": 7.37, "zero_point_energy_kJ_per_mol": 192.0, "entropy_at_298_K_J_per_mol_K": 345, "strongest_harmonic_infrared_bands_[cm⁻¹,km/mol]": [[213, 22], [696, 85], [729, 139], [846, 193], [1222, 54]], "atoms_Å": "Al 0.000 0.000 0.000; C -1.895 0.129 -0.402; H -2.464 -0.635 0.134; H -2.076 -0.039 -1.468; H -2.312 1.106 -0.149; C 1.194 1.463 0.452; H 0.687 2.243 1.025; H 1.573 1.937 -0.460; H 2.062 1.124 1.020; F 0.666 -1.518 -0.082"}}, {"species": "HCl", "name": "hydrogen chloride", "formula": "HCl", "smiles": "Cl", "spin": "singlet"}], "run_times": ["search over shapes, conformers and spins, with the learned potential OrbMol-v2, 4 runs (2 to 10 atoms): 9 to 26 s each on 4 vCPUs (AMD EPYC, Intel Xeon).", "PBE0-D3(BJ) relaxations and vibrations, in the DFT code, 4 runs (2 to 10 atoms): 4 to 24 s each on 4 vCPUs (AMD EPYC).", "single points in four functionals, with PBE0's charges and bond orders, in the DFT code, 5 runs (2 to 12 atoms): 8 to 36 s each on 4 vCPUs (AMD EPYC).", "CCSD(T) in a triple-zeta basis, and MP2 in a quadruple-zeta one, in the DFT code, 2 runs (10 atoms): 12 to 15 s each on 8 vCPUs (AMD EPYC).", "CCSD(T) in a triple-zeta basis, and MP2 in a quadruple-zeta one, in the DFT code, 2 runs (2 atoms): 3 s each on 4 vCPUs (AMD EPYC).", "search for the saddle point, with the learned potential OrbMol-v2 (12 atoms): 151 s on 4 vCPUs (AMD EPYC).", "PBE0-D3(BJ) saddle search and vibrations, in the DFT code (12 atoms): 86 s on 4 vCPUs (AMD EPYC).", "CCSD(T) in a triple-zeta basis, and MP2 in a quadruple-zeta one, in the DFT code (12 atoms): 20 s on 16 vCPUs (AMD EPYC)."]}